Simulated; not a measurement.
{"step": "Ir(CH2CHCH2)3* → Ir(CH2CHCH2)2(CH2CHCH)* + H*", "covered_by": "O*, 14 in the cell, or 7.7 a nm²", "face": "Ir(211)", "about": "Part of a network of reactions for the thermal atomic layer deposition of Ir on itself. The slab was cut from the crystal at rev-vdW-DF2's lattice (a = 3.859 Å), and is 8.5 Å thick, with its lowest 50% of atoms held. It has (111) terraces three atoms wide, between (100) steps. In rev-vdW-DF2's tests of this slab with Cl, CO and an adatom, a finer k-mesh than the energies' moved an energy of adsorption by up to 0.008 eV (0.4%), a wider cell (where the site was the same) by 0.009 eV (0.5%), and more held layers by 0.02 eV (1.2%), where the percentages are of those energies' mean size.", "method": "Plane-wave PAW DFT in our DFT code. rev-vdW-DF2 made the structures and vibrations, from starts that learned potentials proposed, and r²SCAN+rVV10, optB88-vdW and RPBE are single points on those structures. optB88-vdW is close kin to rev-vdW-DF2, so their agreement shows little. RPBE has no dispersion, so it binds large fragments too weakly, to the slab and to each other. A star marks what is adsorbed. Energies are electronic, with no zero-point energy unless they say so. PET-MAD ran with D3 dispersion. The slab is Ir120, with its lowest 60 atoms held, in a cell of 1.82 nm² by 25 Å, with a dipole correction. Its k-mesh is 2×2 shifted for structures and 2×2 shifted for energies, which are extrapolated from a Gaussian smearing of 0.2 eV. Each energy had a search for lower electronic states. rev-vdW-DF2's also tested for a magnet, and the other methods have spin only where it found one. In a bond or a structure the slab's atoms are marked (s) and the layer's (l), and z is from the slab's highest atom under the layer alone. Atoms count as bonded within 1.22 times the sum of their covalent radii plus 0.1 Å, and hollows of different stacking aren't told apart. Wavenumbers are with the slab held still, so by the reduced mass the stretch of a bond to one of its atoms is too low, by up to about half where that atom is much the lighter. The layer is held still too, so the stretch of a heavy atom's bond to one of its light atoms can be several times too low. The layer's copies are spectators, and whatever the equation names is added to them. Every structure has that same count, which stay whole on the slab but are arranged anew, and its energy is taken against the layer alone, as its own search arranged it, which needn't be the lowest way. What is added can squeeze the spectators into the rest of a small cell, which can cost more than on a wide face at this coverage. Only a metal atom that is added, bare or in a complex, may bond to spectators, and not if one of its ligands is their like. Any other bond to one counts as another species, and so as another step. Whether such a layer would form, or last at a process's temperature, isn't tested here. Each reactant and product is at its lowest found, in a cell of its own with the whole layer. But Ir(CH2CHCH2)3* was sought by landing the free molecule, so a lower form may lie behind a barrier. A path may pass through such a form, and the values still count from the given one.", "the_layer_alone_in_rev-vdW-DF2": {"copies_by_their_bonds": {"O to 2 Ir": 10, "O to 3 Ir": 4}}, "search": "The learned potential PET-MAD began 18 scans and 40 guesses with the bonds half made, tried tops in 64 further arrangements of the spectators, and refined the lowest. DFT tried 3 of its lowest paths, and a lower one may exist. Moves between sites, of the spectators too, are taken to be faster than the step.", "known_errors": ["Against 15 barriers of small molecules on Ru, Rh, Ir and NiAl, derived from measurements (three are those of functionals that match molecular beams, one of them RPBE), the mean absolute error was 0.41 eV (46% of the mean size) in rev-vdW-DF2, 0.50 (55%) in r²SCAN+rVV10, 0.35 (39%) in optB88-vdW and 0.16 (18%) in RPBE. On average rev-vdW-DF2 put the 7 from the gas 0.56 eV (77%) too low, the 5 splittings on the surface 0.29 eV (31%) too low and the 3 recombinations 0.28 eV (22%) too high. In rev-vdW-DF2, 29 differences between them of over 0.2 eV (0.87 on average) were 58% off, and 86% had the right sign. So rev-vdW-DF2 missed our pass mark (0.2 eV and 25%, with differences under 50% off and 85% right in sign). RPBE met it. Trends between faces are barely tested. No measured case had a halogen, a precursor or a large ligand, or was on Mo or a silicide.", "In all 26 whole reactions that were checked against tabulated enthalpies (of metal halides, carbonyls and RuO₄), all four methods put the way from the gaseous precursor to the film too far uphill, by a mean 1.6 to 1.9 eV a molecule (47% to 57% of the mean size). Their spread doesn't show this error, and how it's shared among the steps is unknown.", "That check is of clean faces. Among spectators only two values were checked, water's binding among O on Ru and CO's barrier to burning among O on Rh (with 0.44 of a layer, against the measured 0.5), and the mean absolute error was 0.18 eV (20% of the mean size) in rev-vdW-DF2, 0.33 (37%) in r²SCAN+rVV10, 0.18 (21%) in optB88-vdW and 0.27 (30%) in RPBE. These are too few for a pass.", "A lower arrangement may exist. A fragment that is no step's reactant has seldom had such a start.", "Of 161 random states and tops on covered faces, a search twice as long from another seed found one lower by over 0.1 eV for 29 (18%), by 1.12 eV at most, and only a higher one for 25. It found one for 1 of the 2 that had none.", "In 14 random cases with no spin in the narrower cells, VASP's r²SCAN+rVV10 gave the saddles' heights over their two ends within 0.008 eV of this program's on average (1.0% of their mean size), and 0.04 eV at worst."], "outcome": "The top is a saddle that was converged on DFT's forces, with a negative curvature along its mode. DFT relaxations from its two sides gave the structures before and after it. Those could stop at 0.05 eV/Å, so either may be a shelf and no true minimum.", "top_above_the_reactants_eV": {"covered": {"rev-vdW-DF2": 0.66, "r²SCAN+rVV10": 0.26, "optB88-vdW": 1.08, "RPBE": 2.31, "range": "2.05 eV, 190% of their mean size (0.82 eV without RPBE)"}, "clean": {"rev-vdW-DF2": 0.16, "r²SCAN+rVV10": 0.17, "optB88-vdW": 0.18, "RPBE": 0.16}}, "top_above_the_free_molecule_eV": {"covered": {"rev-vdW-DF2": -1.49, "r²SCAN+rVV10": -2.37, "optB88-vdW": -1.3, "RPBE": 2.21, "range": "4.58 eV, 249% of their mean size (1.07 eV without RPBE)", "signs": "differ, but only by RPBE's"}, "clean": {"rev-vdW-DF2": -5.35, "r²SCAN+rVV10": -6.15, "optB88-vdW": -5.14, "RPBE": -2.7}}, "rise_of_the_top_from_the_clean_face_eV": {"rev-vdW-DF2": 3.87, "r²SCAN+rVV10": 3.78, "optB88-vdW": 3.85, "RPBE": 4.91, "range": "1.13 eV, 28% of their mean size (0.09 eV without RPBE)", "signs": "agree"}, "entrance": "PET-MAD pressed the molecule through the layer onto the slab and lifted it off in several ways, and DFT relaxed only the highest point of the lowest one or two, with the height of its centre held and springs that keep its bonds from stretching far, which can raise it. A point whose layer then moved by over 0.8 Å is passed over, so the easiest way in may be lower. It lay 3.6 Å from the slab, and at -0.29 eV against the free molecule in rev-vdW-DF2. So no clear barrier over the gas was seen, but the potential may hide one further in.", "rates": {"about": "By transition-state theory, at kT/h over the highest in free energy of the top and the two sides, with no tunnelling, diffusion or count of equivalent paths. Where two fragments meet, a constant is per site, and is to be multiplied by both coverages. The adsorbate's atoms vibrate harmonically on a rigid slab, with imaginary modes and those under 50 cm⁻¹ raised to that, which understates the entropy of what is loosely bound. They leave out the layer's own vibrations and the entropy of its arrangements. The products apart have no energy here, so no rise to them is counted.", "°C": [200, 300, 400], "forward": {"rev-vdW-DF2_zero_point_change_to_the_top_eV": -0.15, "rev-vdW-DF2_prefactor_over_the_top_at_300_°C_per_s": "2.8e+11", "log10_rate_constant_per_s": {"rev-vdW-DF2": [6.1, 7.0, 7.7], "r²SCAN+rVV10": [10.3, 10.5, 10.7], "optB88-vdW": [1.6, 3.3, 4.5], "RPBE": [-11.5, -7.5, -4.7], "range": [21.8, 18.0, 15.4], "range_without_RPBE": [8.7, 7.2, 6.2]}}, "from_the_gas": {"about": "Of an ideal gas that is trapped at every collision, and then either leaves or takes this step, on 15 sites a nm². It assumes a free way to where the path begins, which may be a ready hole in the layer, so the real chance may be orders of magnitude lower.", "collisions_per_site_and_s_at_10_Pa": [4500.0, 4100.0, 3800.0], "log10_chance_per_collision_if_the_way_in_is_free": {"rev-vdW-DF2": [0.0, 0.0, 0.0], "r²SCAN+rVV10": [0.0, 0.0, 0.0], "optB88-vdW": [0.0, 0.0, 0.0], "RPBE": [-30.9, -26.8, -23.8], "range": [30.9, 26.8, 23.8], "range_without_RPBE": [0.0, 0.0, 0.0]}}}, "in_rev-vdW-DF2": {"apart": {"Ir(CH2CHCH2)3*": "C to 1 Ir; Ir to a spectator's O"}, "along_the_path": {"before": {"eV_against_the_top_on_the_structures_mesh": -0.55, "parting_C10–H11_Å": 1.1, "bonded": "Ir to 5 Ir; C to 1 Ir (×5)"}, "top": {"eV_against_the_top_on_the_structures_mesh": 0.0, "parting_C10–H11_Å": 1.5, "bonded": "Ir to 5 Ir; C to 1 Ir (×4); C to 2 Ir; H to 1 Ir"}, "after": {"eV_against_the_top_on_the_structures_mesh": -0.61, "parting_C10–H11_Å": 2.48, "bonded": "Ir to 5 Ir; C to 1 Ir (×4); C to 2 Ir; H to 2 Ir"}}, "at_the_top": {"bonds_to_the_slab_Å": {"Ir1–Ir(s)": [2.71, 2.77, 2.79, 2.83, 2.88], "C2–Ir(s)": [2.2], "C5–Ir(s)": [2.26], "C10–Ir(s)": [2.08, 2.22], "H11–Ir(s)": [1.61], "C18–Ir(s)": [2.28], "C21–Ir(s)": [2.13]}, "own_bonds_Å": {"C2–C5": 1.41, "Ir1–C7": 2.18, "C5–C7": 1.45, "Ir1–C13": 2.18, "C10–C13": 1.49, "Ir1–C15": 2.23, "C13–C15": 1.41, "C18–C21": 1.49, "Ir1–C23": 2.19, "C21–C23": 1.51}, "bader_charge_e": 0.26, "bader_charges_e": {"Ir1": 0.34, "C2": -0.09, "C5": -0.07, "C7": -0.07, "C10": -0.22, "C13": -0.08, "C15": -0.06, "C18": -0.09, "C21": -0.09, "C23": -0.1}, "work_function_eV": {"the_layer_alone": 6.82, "with_it": 5.54}, "wavenumbers_cm-1": "739i 92 107 115 135 140 175 204 231 234 268 283 295 334 350 368 376 398 409 464 481 500 527 569 606 715 756 770 785 794 804 890 908 909 913 931 942 969 977 987 1014 1039 1053 1070 1073 1079 1136 1153 1173 1199 1215 1269 1296 1374 1380 1393 1401 1441 1470 1475 2087 2921 2945 2977 2981 2984 2992 2994 3024 3035 3045 3067 3070 3113 3133", "to_the_nearest_spectators_Å": ["H11–O(l) 2.22", "H14–O(l) 2.25", "H4–O(l) 2.43"], "structure_Å": "Ir1 0.00 0.00 0.88; C2 -3.58 0.74 1.90; H3 -4.41 1.46 1.94; H4 -3.86 -0.29 2.12; C5 -2.28 1.18 2.21; H6 -2.09 2.25 2.38; C7 -1.25 0.25 2.64; H8 -1.66 -0.74 2.89; H9 -0.64 0.63 3.47; C10 -0.76 -2.76 1.45; H11 0.11 -3.90 1.02; H12 -1.30 -2.95 2.39; C13 0.52 -2.01 1.55; H14 1.28 -2.38 0.86; C15 1.03 -1.12 2.51; H16 2.11 -0.94 2.47; H17 0.57 -0.97 3.48; C18 1.89 4.07 1.66; H19 1.41 5.02 1.91; H20 2.63 3.75 2.41; C21 0.96 3.01 1.18; H22 -0.08 3.37 1.16; C23 1.08 1.65 1.82; H24 0.69 1.73 2.85; H25 2.14 1.35 1.91; Ir(s) -0.28 1.22 -1.53; Ir(s) 0.25 -1.44 -1.55; Ir(s) 2.14 0.28 -0.86; Ir(s) -2.50 0.84 -0.01; Ir(s) -1.92 -1.93 -0.06; Ir(s) -1.08 -4.51 0.12; Ir(s) 3.40 4.71 0.07; Ir(s) 1.57 2.99 -0.87; O(l) -0.79 -5.88 1.43; O(l) 3.15 -3.61 0.65; O(l) -3.82 -2.31 0.76"}}, "notes": ["Ir(CH2CHCH2)3* is bound differently on the clean face (Ir to 5 Ir; C to 1 Ir (×4); C to 2 Ir; H to 1 Ir), so the two faces' values are of unlike states."], "run_times": ["a search for a fragment's layers with the learned potential PET-MAD (158 atoms): 4,424 s on 16 vCPUs (AMD EPYC).", "anneals by molecular dynamics, and relaxations with a learned potential, and not DFT (134 atoms): 85 s on one shared H100.", "relaxations with a learned potential, and not DFT (134 atoms): 1 s on one shared H100.", "rev-vdW-DF2 relaxation of a slab in our DFT code, 4 runs (134 atoms): 183 to 268 s each on 16 vCPUs (AMD EPYC, Intel Xeon).", "rev-vdW-DF2 single point on a slab in our DFT code, with a search for lower electronic states, 3 runs (134 to 159 atoms): 117 to 587 s each on 16 vCPUs (AMD EPYC).", "a search for a fragment's poses with the learned potential PET-MAD (145 atoms): 1,991 s on 16 vCPUs (Intel Xeon).", "a search for a step's saddles with the learned potential PET-MAD, 2 runs (145 to 159 atoms): 2,682 to 3,558 s each on 16 vCPUs (AMD EPYC, Intel Xeon).", "a search for a fragment's poses among spectators with the learned potential PET-MAD (159 atoms): 1,537 s on 16 vCPUs (AMD EPYC).", "rev-vdW-DF2 search for a saddle and its ends in our DFT code, with the learned potential PET-MAD choosing the steps (159 atoms): 7,425 s on 16 vCPUs (Intel Xeon).", "r²SCAN+rVV10 single point on a slab in our DFT code, with a search for lower electronic states, 2 runs (134 to 159 atoms): 446 to 521 s each on 16 vCPUs (Intel Xeon).", "optB88-vdW single point on a slab in our DFT code, with a search for lower electronic states, 2 runs (134 to 159 atoms): 153 to 247 s each on 16 vCPUs (Intel Xeon).", "RPBE single point on a slab in our DFT code, with a search for lower electronic states, 2 runs (134 to 159 atoms): 122 to 170 s each on 16 vCPUs (Intel Xeon).", "rev-vdW-DF2 force constants of an adsorbate by finite differences in our DFT code, 5 runs (159 atoms): 1,402 to 1,909 s each on 16 vCPUs (AMD EPYC, Intel Xeon)."]}